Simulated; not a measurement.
{"formula": "CsTbSiS4", "space_group": "P2_12_12_1", "property": "refractive index and optical absorption", "method": {"name": "r²SCAN+rVV10 by independent particles, moved to HSE06's gap, without excitons, local fields, phonons or spin–orbit coupling", "program": "our DFT code"}, "notes": ["The 4f electrons of Tb are held in the core, so every transition from or to them is missing, and the real crystal can absorb light below these onsets.", "The onsets share the error of HSE06's gap. In our tests on six semiconductors with 4f electrons in the core, HSE06's gap was narrower than the measured one, mostly an edge of absorption, by 0.35 eV on average and by up to 0.6.", "Coordinates of k are in the reciprocal axes of the conventional cell.", "The remaining notes are on the crystal's structure and ground state.", "Tb is calculated as trivalent, with its 4f electrons held in the core, so their moment and levels are left out. Its PAW file is pslibrary's, regenerated with an added f projector that was set by agreement with VASP.", "The gap in r²SCAN+rVV10 is usually too narrow, but the 4f levels that are left out, above all Pr's and Tb's, can really lie inside a wide gap, and make the real one narrower still."], "structure": {"cell": {"a": 6.318, "b": 6.667, "c": 17.575}, "sites": [["Cs", "4a", -0.0016, 0.01, 0.0315], ["Tb", "4a", 0.2072, 0.5177, 0.7281], ["Si", "4a", 0.2102, 0.0196, 0.3337], ["S", "4a", 0.0547, 0.5153, 0.0945], ["S", "4a", 0.0666, 0.7477, 0.8544], ["S", "4a", 0.1043, 0.246, 0.8456], ["S", "4a", 0.111, 0.0722, 0.2202]], "relaxed_in": "r²SCAN+rVV10", "starting_structure": "a measured one from the Crystallography Open Database"}, "values": {"refractive_index_at_long_wavelengths": 2.14, "electronic_permittivity": 4.59, "refractive_index_at_589_nm": 2.22, "refractive_index_at_589_nm_by_polarisation": {"along a": 2.25, "along b": 2.21, "along c": 2.18}, "birefringence_at_long_wavelengths": 0.06, "birefringence_at_589_nm": 0.074, "abbe_number": 21, "onset_of_direct_absorption_at_1_per_μm_eV": 4.15, "onset_above_band_gap_eV": 0.26, "onset_of_direct_absorption_at_10_per_μm_eV": 4.51, "direct_absorption_at_589_nm_per_μm": 0, "efficiency_of_an_ideal_solar_cell_0.5_μm_thick_by_direct_absorption_percent": 0.0}, "ground_state": {"method": "r²SCAN+rVV10", "program": "our DFT code", "energy_above_hull_meV_per_atom": 0, "magnetic_order_without_4f_moments": "none"}, "notes_on_the_results": {"notes": ["Every transition is moved up by 0.66 eV, which makes the least direct gap 3.92 eV, as in HSE06. The band gap in HSE06 is 3.90 eV, and without phonons nothing is absorbed between the two.", "The transition across r²SCAN+rVV10's least direct gap, at the zone-boundary point k = (0.5, 0, 0.5), is weak: its Kane energy 2|p|²/m is 0.06 eV, as a mean over polarisations (0.00 along a, 0.17 along b and 0.00 along c). Several states lie at each end, and the Kane energy is summed over those at one end. The first transition at that point whose mean Kane energy is 1 eV or more lies 0.56 eV higher.", "Some polarisation reaches 1 per μm at 3.94 eV, and at 4.21 eV all of them do, a spread of 0.27 eV. By axis, it is first reached at 4.11 eV along a, 3.94 eV along b and 4.21 eV along c. In between, the strongest absorption falls back to 1.1 per μm, at 4.02 eV.", "Up to 11 eV, the mean ε₂, smoothed, has a peak of 7.8 at 7.8 eV."], "on_the_method": {"known_error": "We have no test with 4f electrons held in the core, and in our tests on 54 other crystals with direct gaps over 1.2 eV, it missed the refractive index measured below the gap by 3% on average."}}, "run_times": {"this_property": ["Our DFT code, HSE06 single point with band energies (28 atoms, 8 k-points, bands at 5 k-points): 3.4 min on 32 vCPUs (AMD EPYC).", "Our DFT code, r²SCAN+rVV10 single point with independent-particle optics, 2 runs (28 atoms, 36 k-points): 36 s (1 k-point for the optics, 78 empty bands) and 6.4 min (153 empty bands) on 16 vCPUs (AMD EPYC).", "Together these used 3.7 vCPU-hours."]}}